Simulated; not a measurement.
{"formula": "SmMn2O5", "space_group": "Pbam", "property": "Bader charges", "method": {"name": "r²SCAN+U (U = 1.7 eV on Mn), with Bader's analysis of the density", "program": "our DFT code", "known_error": "In our tests on ten compounds of lanthanides with 4f in the core, our DFT code's charge on the lanthanide was 0.03 to 0.08 e higher than VASP's, and no other element's differed by more."}, "notes": ["Sites are numbered by element in the order of the structure's list, and are given only where an element's atoms differ by 0.05 e or more.", "A Bader charge is not an oxidation state: in a salt it's usually smaller, and in an alloy it also counts how the atoms share the space.", "Our own script averages the atoms' charges, and gives any maximum of the density on a bond between two like atoms of a non-metal or metalloid to those atoms.", "The remaining notes are on the crystal's structure and ground state.", "Sm is calculated as trivalent, with its 4f electrons held in the core, so their moment and levels are left out. Its PAW file is pslibrary's, regenerated with an added f projector that was set by agreement with VASP.", "Sm's empty 4f level may really lie below the conduction band, and narrow the gap.", "In our tests on oxides, the gap in r²SCAN with a U missed measured ones by 0.5 eV on average, and was about as often too wide as too narrow.", "r²SCAN+U can choose the wrong magnetic order, or give one to a crystal that really has none."], "structure": {"cell": {"a": 7.407, "b": 8.589, "c": 5.711}, "sites": [["Sm", "4g", 0.1395, 0.3279, 0], ["Mn", "4e", 0, 0, 0.2565], ["Mn", "4h", 0.0883, 0.6497, 0.5], ["O", "4f", 0, 0.5, 0.2755], ["O", "4g", 0.1592, 0.0531, 0], ["O", "4h", 0.1516, 0.0643, 0.5], ["O", "8i", 0.1006, 0.7941, 0.2467]], "relaxed_in": "r²SCAN+U (U = 1.7 eV on Mn)", "starting_structure": "a calculated one from the Materials Project"}, "values": {"mean_charges_e": {"Sm": 2.24, "Mn": 1.91, "O": -1.21}, "charges_of_unlike_sites_e": {"Mn1": 2.0, "Mn2": 1.82, "O1": -1.26, "O2": -1.2, "O3": -1.13, "O4": -1.23}, "mean_basin_volumes_Å3": {"Sm": 14.6, "Mn": 7.8, "O": 12.1}}, "ground_state": {"method": "r²SCAN+U", "program": "our DFT code", "energy_above_hull_meV_per_atom": 0, "magnetic_order_without_4f_moments": "antiferromagnetic"}, "run_times": {"this_property": ["Our DFT code, r²SCAN+U single point with Bader charges (64 atoms, 60 k-points, spin-polarised): 3.2 min on 16 vCPUs (AMD EPYC)."]}}